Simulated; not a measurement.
{"material": "amorphous SiO₂/largely crystalline HfO₂ with an oxide layer of 75% Na and 25% Sn", "family": "dipole layers between amorphous silica and largely crystalline hafnia", "design": {"dopant": "Sn", "codopant": "Na", "share": 75}, "added_cations_1e14_per_cm2": {"Na": 5.44, "Sn": 1.81}, "method": "Learned potentials made this structure. NEP89 quenched the two films, and PET-MAD relaxed them, and then, with every mass set to 25 u, melted the middle of the stack at 5000 K, held it at 3200 K for 4.5 ps, cooled it to 1400 K in 9 ps and then to 100 K, and relaxed it. r²SCAN at 500 eV (PAW, Γ point, dipole correction) then relaxed it for up to 12 steps, towards 0.12 eV/Å. Atoms tagged 0 stayed where the potentials put them, and those tagged 2 moved as one body. The undoped stacks' and crystalline oxides' values were calculated beforehand in the DFT code, with the same PAW files. A threshold shift is the vacuum step of a blank, which is the same stack with a layer of HfO₂, less this stack's.", "check_against_measurements": "This method missed its check: for six elements, differences between mean shifts were 0.32 V off, where 0.25 was allowed and predicting no change gives 0.44. That supports a large change's direction, and not its size. The other quantities are unchecked. No measured shift was compared for Na. No measured shift was compared for Sn.", "limits": "There is no silicon channel, gate metal or fixed charge, and the layer was put at the interface by hand. The potentials have no explicit long-range electrostatics. PET-MAD's energies favour large dipoles more than r²SCAN's do, so it probably exaggerates differences between layers. The slab's free faces can set its gap. The melt's height is fixed by an assumed volume for each oxide, which the added thickness mostly repeats.", "note": "This is one small glass. Its step scatters from glass to glass by 0.6 to 1.2 V, depending on the layer, so only the mean of many is a prediction. A state's shares are as the DFT code divides it among the atoms, and another division would give other shares.", "zero_of_the_shifts": "The blank only adds HfO₂ to HfO₂, which should shift nothing, yet its vacuum step lies 0.26 ± 0.05 V from that of the stack with no layer, for an unknown cause. So the zero of these shifts is unsure by about that much, and those from the blank were mostly more negative than the measured ones.", "threshold_shift_of_all_cells_V": {"mean": -1.238, "standard_error": 0.077, "cells": 121, "mean_from_the_stack_with_no_layer": -0.966}, "r2SCAN": {"vacuum_step_hafnia_less_silica_eV": -0.596, "slab_gap_eV": 3.253, "highest_filled_state_shares": {"Si": 0.0, "O": 0.95, "Hf": 0.04, "Na": 0.0, "Sn": 0.0}, "lowest_empty_state_shares": {"Si": 0.05, "O": 0.57, "Hf": 0.06, "Na": 0.05, "Sn": 0.27}, "threshold_shift_V": -1.187, "largest_force_left_eV_per_angstrom": 0.174, "dopants": {"Na": {"effective_coordination_number": 4.31, "oxygen_bond_angstrom": 2.4, "share_of_its_oxygens_on_Si": 0.39, "share_of_its_oxygens_on_Hf": 0.7}, "Sn": {"effective_coordination_number": 5.05, "oxygen_bond_angstrom": 2.043, "share_of_its_oxygens_on_Si": 0.56, "share_of_its_oxygens_on_Hf": 0.56}}, "Si_O_Si_bridges": 44, "oxygens_on_one_Si": 8, "O_O_bonds": 0}, "structure_from_the_learned_potentials": {"cell_angstrom": [10.5, 10.5, 29.0], "elements": "Si Si Si O O Si O Si O O O O O Si O Si O Si O O O Si O O Si O O O O O Si Si Si O Si Si O Si O O O O Si O Si O O O O O Si Si O O O Si Si O O O Si O O Si O O O O O O O O O O Hf O Hf Hf Hf O O Hf O O O O O O Hf Hf O Hf Hf O O Hf Hf O O Hf Hf Hf O O O Hf O Hf O Hf Hf O O O O O Hf O O Hf O O O O O O O O O O Hf O O O O O Hf O O Hf O O O Hf O O Na O Na O Sn Na Na O Sn Na Na O O", "tags": "011111111000010101011101111100100011001111100111110000000001000010010111211122221121122112212122121221212111221211121122111121211211222121222221111111111111111", "positions_angstrom": [[6.223, 4.49, 6.79], [6.36, 4.389, 9.854], [8.446, 2.573, 10.958], [5.678, 2.112, 15.271], [8.52, 5.439, 12.28], [1.476, 5.511, 11.045], [0.947, 4.978, 9.619], [9.349, 7.019, 15.024], [0.533, 5.517, 12.362], [4.187, 0.811, 6.139], [7.568, 8.087, 6.241], [6.368, 3.982, 8.318], [7.666, 4.291, 6.042], [4.727, 7.56, 12.416], [9.73, 7.758, 7.722], [4.289, 1.474, 12.208], [4.166, 2.169, 8.334], [6.495, 9.952, 12.616], [9.373, 4.705, 7.976], [3.372, 8.387, 12.855], [4.399, 3.06, 12.585], [2.347, 9.7, 12.965], [4.89, 8.663, 6.594], [1.544, 9.702, 14.326], [9.006, 6.96, 11.991], [7.122, 5.782, 9.914], [7.703, 7.711, 11.323], [6.659, 9.958, 10.992], [3.679, 10.112, 8.433], [10.27, 10.38, 7.45], [7.393, 0.002, 9.642], [9.988, 9.17, 8.464], [6.169, 7.696, 7.05], [6.127, 0.39, 8.615], [6.616, 7.28, 10.177], [4.179, 4.552, 11.915], [9.416, 6.224, 5.693], [9.2, 7.764, 6.187], [9.636, 3.4, 10.279], [2.635, 4.527, 11.555], [3.37, 1.245, 17.286], [10.105, 7.598, 10.912], [1.043, 8.291, 10.559], [8.571, 9.499, 9.141], [10.389, 3.931, 8.989], [5.138, 7.491, 10.856], [8.322, 1.224, 10.116], [7.006, 3.274, 10.814], [2.063, 7.029, 10.732], [7.756, 10.479, 13.476], [9.216, 4.729, 6.346], [3.746, 9.859, 6.813], [6.428, 7.874, 8.674], [5.076, 3.48, 6.184], [2.205, 9.547, 6.272], [0.645, 10.102, 6.116], [0.906, 2.618, 6.447], [0.977, 9.071, 9.084], [0.717, 1.18, 5.645], [4.906, 4.624, 10.493], [3.995, 2.358, 6.713], [5.842, 6.102, 6.752], [2.51, 2.918, 6.321], [4.596, 0.791, 9.096], [4.351, 1.122, 10.639], [0.59, 2.769, 8.067], [10.373, 3.712, 5.77], [1.34, 9.44, 11.682], [10.183, 8.895, 5.421], [5.875, 8.508, 13.125], [5.453, 0.654, 12.935], [4.506, 5.942, 12.83], [9.737, 4.662, 21.756], [8.251, 3.278, 19.63], [7.674, 4.828, 18.387], [0.818, 0.728, 19.955], [0.988, 0.527, 22.049], [6.237, 8.435, 23.146], [2.733, 3.189, 23.149], [6.237, 9.909, 21.757], [4.512, 8.477, 19.397], [10.034, 2.241, 19.465], [6.237, 1.937, 21.564], [1.425, 3.144, 19.297], [10.046, 2.187, 17.468], [4.485, 1.892, 23.522], [0.987, 1.897, 23.522], [6.042, 0.788, 17.828], [6.054, 7.174, 19.453], [9.737, 3.191, 23.149], [2.738, 9.912, 21.763], [2.897, 4.704, 18.682], [6.234, 3.187, 23.148], [1.333, 4.688, 17.106], [0.987, 7.145, 23.522], [9.74, 8.44, 23.15], [6.597, 1.852, 19.461], [2.737, 1.939, 21.563], [1.353, 5.901, 19.722], [4.487, 0.525, 22.048], [4.485, 5.774, 22.042], [0.537, 6.476, 17.784], [6.24, 7.185, 21.56], [4.584, 0.697, 19.93], [7.983, 1.892, 23.52], [7.178, 8.958, 16.73], [5.222, 8.907, 16.531], [2.677, 1.494, 19.372], [7.988, 7.142, 23.515], [0.986, 5.778, 22.046], [4.499, 10.017, 18.067], [0.983, 4.339, 23.575], [7.767, 6.024, 19.95], [2.942, 0.739, 12.783], [2.651, 6.854, 17.781], [4.486, 4.333, 23.57], [10.276, 3.711, 16.249], [0.566, 8.192, 18.776], [9.743, 1.941, 21.565], [2.738, 8.438, 23.148], [9.376, 5.229, 17.504], [2.565, 9.843, 18.662], [3.906, 4.407, 16.861], [6.499, 3.27, 17.904], [7.985, 4.335, 23.571], [8.151, 0.726, 19.897], [9.739, 9.912, 21.762], [9.634, 5.423, 14.882], [6.291, 6.142, 17.78], [6.236, 4.659, 21.756], [2.496, 7.885, 19.503], [7.268, 8.623, 18.644], [4.488, 7.14, 23.515], [2.736, 7.189, 21.562], [9.748, 7.191, 21.563], [4.322, 5.879, 19.859], [7.986, 5.774, 22.044], [0.104, 7.498, 15.963], [2.734, 4.661, 21.76], [7.987, 0.524, 22.049], [4.489, 9.582, 23.573], [7.986, 9.584, 23.574], [0.989, 9.587, 23.579], [4.812, 2.696, 16.983], [9.445, 7.642, 13.464], [4.05, 3.06, 19.071], [4.546, 6.538, 16.437], [0.632, 3.25, 14.472], [1.025, 9.567, 16.83], [8.184, 0.031, 16.114], [9.712, 4.13, 13.301], [9.246, 8.901, 19.795], [9.92, 9.95, 13.348], [8.914, 2.442, 12.494], [7.487, 1.459, 14.95], [1.565, 6.973, 14.048], [2.191, 1.636, 14.835], [8.544, 3.107, 15.076], [7.961, 7.475, 15.668]]}, "structure_after_r2SCAN": {"cell_angstrom": [10.5, 10.5, 29.0], "elements": "Si Si Si O O Si O Si O O O O O Si O Si O Si O O O Si O O Si O O O O O Si Si Si O Si Si O Si O O O O Si O Si O O O O O Si Si O O O Si Si O O O Si O O Si O O O O O O O O O O Hf O Hf Hf Hf O O Hf O O O O O O Hf Hf O Hf Hf O O Hf Hf O O Hf Hf Hf O O O Hf O Hf O Hf Hf O O O O O Hf O O Hf O O O O O O O O O O Hf O O O O O Hf O O Hf O O O Hf O O Na O Na O Sn Na Na O Sn Na Na O O", "tags": "011111111000010101011101111100100011001111100111110000000001000010010111211122221121122112212122121221212111221211121122111121211211222121222221111111111111111", "positions_angstrom": [[6.223, 4.49, 6.79], [6.376, 4.404, 9.85], [8.44, 2.549, 10.969], [6.049, 2.31, 14.971], [8.552, 5.51, 12.246], [1.528, 5.533, 10.967], [0.97, 4.967, 9.566], [9.568, 7.197, 14.895], [0.567, 5.562, 12.253], [4.187, 0.811, 6.139], [7.568, 8.087, 6.241], [6.368, 3.982, 8.318], [7.666, 4.291, 6.042], [4.734, 7.54, 12.412], [9.73, 7.758, 7.722], [4.295, 1.445, 12.197], [4.166, 2.169, 8.334], [6.496, 9.915, 12.556], [9.373, 4.705, 7.976], [3.381, 8.349, 12.879], [4.394, 3.038, 12.572], [2.358, 9.672, 12.976], [4.89, 8.663, 6.594], [1.612, 9.817, 14.354], [9.062, 7.023, 11.92], [7.141, 5.792, 9.9], [7.734, 7.744, 11.279], [6.558, 9.882, 10.919], [3.679, 10.112, 8.433], [10.27, 10.38, 7.45], [7.37, -0.029, 9.645], [9.988, 9.17, 8.464], [6.169, 7.696, 7.05], [6.127, 0.39, 8.615], [6.626, 7.289, 10.175], [4.195, 4.534, 11.911], [9.416, 6.224, 5.693], [9.2, 7.764, 6.187], [9.661, 3.346, 10.289], [2.664, 4.54, 11.504], [3.743, 1.397, 16.928], [10.126, 7.58, 10.779], [1.071, 8.286, 10.54], [8.571, 9.499, 9.141], [10.389, 3.931, 8.989], [5.142, 7.451, 10.851], [8.285, 1.174, 10.197], [7.032, 3.288, 10.794], [2.114, 7.036, 10.64], [7.816, 10.482, 13.258], [9.216, 4.729, 6.346], [3.746, 9.859, 6.813], [6.428, 7.874, 8.674], [5.076, 3.48, 6.184], [2.205, 9.547, 6.272], [0.645, 10.102, 6.116], [0.906, 2.618, 6.447], [0.977, 9.071, 9.084], [0.717, 1.18, 5.645], [4.928, 4.619, 10.493], [3.995, 2.358, 6.713], [5.842, 6.102, 6.752], [2.51, 2.918, 6.321], [4.596, 0.791, 9.096], [4.374, 1.144, 10.623], [0.59, 2.769, 8.067], [10.373, 3.712, 5.77], [1.37, 9.391, 11.69], [10.183, 8.895, 5.421], [5.902, 8.471, 13.096], [5.445, 0.6, 12.909], [4.511, 5.921, 12.835], [10.088, 4.768, 21.435], [8.564, 3.305, 19.32], [7.971, 4.853, 18.109], [1.17, 0.861, 19.639], [1.339, 0.634, 21.728], [6.588, 8.542, 22.825], [3.084, 3.295, 22.827], [6.588, 10.016, 21.436], [4.885, 8.609, 19.0], [10.39, 2.362, 19.175], [6.587, 2.043, 21.242], [1.74, 3.294, 18.978], [10.46, 2.242, 17.168], [4.836, 1.999, 23.2], [1.338, 2.004, 23.2], [6.567, 0.624, 17.527], [6.419, 7.266, 19.106], [10.087, 3.297, 22.827], [3.089, 10.018, 21.441], [3.215, 4.892, 18.351], [6.584, 3.294, 22.827], [1.654, 4.898, 16.76], [1.338, 7.252, 23.201], [10.091, 8.546, 22.829], [6.955, 1.84, 19.127], [3.088, 2.046, 21.242], [1.7, 6.014, 19.433], [4.837, 0.632, 21.727], [4.835, 5.88, 21.72], [0.825, 6.639, 17.57], [6.591, 7.292, 21.238], [4.95, 0.857, 19.553], [8.333, 1.999, 23.198], [7.515, 9.361, 16.515], [5.584, 9.05, 16.199], [3.02, 1.649, 19.055], [8.338, 7.249, 23.194], [1.337, 5.885, 21.724], [4.788, 10.152, 17.681], [1.334, 4.446, 23.254], [8.083, 6.069, 19.638], [2.945, 0.711, 12.715], [2.953, 7.012, 17.48], [4.836, 4.44, 23.248], [10.596, 3.843, 16.062], [0.923, 8.334, 18.571], [10.094, 2.048, 21.244], [3.088, 8.544, 22.827], [9.711, 5.307, 17.336], [2.891, 10.0, 18.37], [4.214, 4.627, 16.477], [6.781, 3.259, 17.622], [8.336, 4.441, 23.25], [8.525, 0.765, 19.588], [10.09, 10.018, 21.44], [9.924, 5.618, 14.756], [6.57, 6.123, 17.51], [6.587, 4.766, 21.435], [2.876, 8.029, 19.212], [7.699, 8.628, 18.311], [4.839, 7.247, 23.194], [3.086, 7.295, 21.24], [10.098, 7.298, 21.241], [4.624, 6.031, 19.538], [8.336, 5.88, 21.723], [0.332, 7.682, 15.81], [3.084, 4.768, 21.438], [8.337, 0.63, 21.727], [4.84, 9.689, 23.252], [8.336, 9.69, 23.253], [1.34, 9.694, 23.257], [5.092, 2.932, 16.623], [9.576, 7.749, 13.319], [4.326, 3.23, 18.677], [4.986, 6.745, 16.057], [0.811, 3.356, 14.229], [1.174, 9.765, 16.698], [8.692, 0.3, 15.697], [9.766, 4.253, 13.246], [9.57, 9.0, 19.52], [9.944, 9.962, 13.67], [8.831, 2.49, 12.548], [7.835, 1.678, 14.544], [1.866, 6.423, 14.176], [2.236, 1.605, 14.757], [8.752, 3.389, 14.968], [8.212, 7.748, 15.524]]}, "run_times": ["melt and quench of 2 cells with the learned potential PET-MAD, 64 runs (159 atoms): 3,221 to 5,228 s each on 4 vCPUs (AMD EPYC, Intel Xeon).", "r²SCAN relaxation, 124 runs (159 atoms): 97 to 925 s each on 16 vCPUs (AMD EPYC, Intel Xeon).", "HSE06 single point, 4 runs (159 atoms): 355 to 766 s each on 16 vCPUs (AMD EPYC, Intel Xeon)."]}